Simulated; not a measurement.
{"formula": "GaGe2Si", "space_group": "I-42d", "property": "band gap", "method": {"name": "HSE06, without phonons or spin–orbit coupling", "program": "dft", "known_error": "In our tests HSE06 closed several narrow gaps, of up to 0.3 eV, and an optical one of 0.75 eV. A zero can also be false where the real crystal has a lower symmetry."}, "structure": {"cell": {"a": 5.647, "c": 11.159}, "sites": [["Ga", "4a", 0, 0, 0], ["Ge", "8d", 0.2598, 0.25, 0.125], ["Si", "4b", 0, 0, 0.5]], "relaxed_in": "r²SCAN", "starting_structure": "a calculated one from the Alexandria database"}, "values": {"band_gap_eV": 0.0}, "ground_state": {"method": "r²SCAN", "program": "dft", "energy_above_hull_meV_per_atom": 103, "band_gap_eV": 0.0, "magnetic_order": "none"}, "run_times": {"this_property": ["HSE06 single point with band energies (8 atoms, 75 k-points, bands at 8 k-points): 21 s on 16 vCPUs (AMD EPYC)."]}}